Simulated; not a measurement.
{"formula": "CsMnAs", "space_group": "P4/nmm", "property": "lattice thermal conductivity", "of": {"temperature_K": 300}, "method": {"name": "the phonons' Boltzmann equation with three-phonon, four-phonon and isotope scattering but none by spins, and wave-like tunnelling between branches, on forces from r²SCAN+rVV10", "program": "The DFT code, phono3py 4.13 and FourPhonon 1.3, with our own scripts for the force constants", "known_error": "In our test of r²SCAN+rVV10 near 300 K on 14 crystals of layers or chains, and none of molecules, it was typically a factor of 1.4 from the measured value, and mostly too high. None of those was a metal or a magnet, or held hydrogen."}, "notes": ["The crystal is taken as perfectly ordered, and any mixing of its elements on one kind of site, as in a solid solution, would usually lower the conductivity, and greatly if their masses differ widely.", "The conductivity is a mean over directions, for the perfect lattice as it is at 0 K, whether or not that survives to this temperature.", "The force constants were fitted to the forces in 54 randomly displaced supercells, with Born charges found by perturbation theory with PBEsol+U, on the crystal as relaxed in that, with a U of 3.9 eV on Mn.", "Across weak bonds the value is the least sure: in three layered crystals, other random supercells moved it by 11 to 24%, and the ratio of the best direction to the worst by up to 37%.", "The forces are those of the antiferromagnetic state that was calculated, at 0 K. Heat that the spins carry is left out, and so is their scattering of phonons. That scattering would lower the lattice's part, above all where the spins are disordered. In our test at 300 K, MnF₂, MnO and MnTe, and NiO and Fe₂O₃ with a U, came out at 0.7 to 1.4 times their measured conductivities, but Cr₂O₃ at 3.4 times.", "The strongest bonds set the cubic forces' share, which says little of a loosely held atom.", "The carriers' medians are weighted by the heat that each mode carries, and that of the free path needn't be the product of the other two. These medians follow whichever modes still carry the heat, so more scattering can raise them.", "The carriers' speed along a direction is only its part that way, and the figures that name no direction are of the mean.", "Branches are counted from the lowest at each wavevector.", "The phonons' mesh has 2,601 wavevectors, and a listed mode's share of the heat is that of all its equivalent wavevectors together. The modes nearest Γ also stand for the longer waves that the mesh misses, so their shares, and those of the lowest frequencies, depend on the mesh.", "Tunnelling between branches is in the conductivity, and is left out of the shares of the heat and of the medians.", "The grains' walls are taken to scatter every phonon. The values by axis within one grain include tunnelling.", "The heat capacity and the diffusivity too are the vibrations' alone.", "Wavevectors q are in the reciprocal axes of the conventional cell.", "The remaining notes are on the crystal's structure and ground state.", "Without a U, the gap in r²SCAN+rVV10 of a compound with moments on an open d shell can be several times too narrow.", "r²SCAN+rVV10 can choose the wrong magnetic order, or give one to a crystal that really has none."], "caution": "The crystal's structure or ground state is in some doubt; see the notes after the results.", "values": {"conductivity_W_per_m_K": 3.0, "conductivity_by_axis_W_per_m_K": {"a": 3.8, "b": 3.8, "c": 1.3}, "isotopically_pure_conductivity_W_per_m_K": 3.0, "conductivity_in_100_nm_grains_W_per_m_K": 2.2, "conductivity_by_axis_within_one_100_nm_grain_W_per_m_K": {"a": 2.8, "b": 2.8, "c": 0.91}, "frequency_below_which_heat_is_carried_in_100_nm_grains_cm-1": {"50%": 53, "90%": 123}, "percent_of_heat_by_the_lowest_three_branches_in_100_nm_grains": 57, "lattice_thermal_diffusivity_mm2_per_s": 2.1, "isochoric_heat_capacity_MJ_per_m3_K": 1.42, "heat_carriers": {"median_free_path_nm": 20, "median_speed_km_per_s": 1.5, "median_lifetime_ps": 13, "percent_of_heat_capacity_that_carries_half_the_heat": 3.1}, "heat_carriers_along_the_best_direction": {"median_speed_km_per_s": 1.2, "median_lifetime_ps": 12, "percent_of_heat_capacity_that_carries_half_the_heat": 2.1}, "heat_carriers_along_the_worst_direction": {"median_speed_km_per_s": 0.85, "median_lifetime_ps": 15, "percent_of_heat_capacity_that_carries_half_the_heat": 1.2}, "frequency_below_which_heat_is_carried_cm-1": {"50%": 43, "90%": 109}, "percent_of_heat_by_frequency_cm-1": {"0 to 20": 18, "20 to 40": 28, "40 to 60": 20, "60 to 80": 15, "80 to 100": 5, "100 to 120": 4, "120 to 140": 2, "140 to 160": 2, "over 160": 4}, "percent_of_heat_by_branch": {"1": 23, "2": 19, "3": 25, "4": 3, "5": 6, "6": 6, "7 to 18": 18}, "modes_that_carry_the_most_heat": [{"branch": 3, "at": "q = (1/17, 0, 0)", "equivalent_wavevectors": 4, "frequency_cm-1": 16, "speed_km_per_s": 3.5, "lifetime_ps": 150, "percent_of_heat": 4.5}, {"branch": 3, "at": "q = (1/17, 0, 1/9)", "equivalent_wavevectors": 8, "frequency_cm-1": 19, "speed_km_per_s": 3.2, "lifetime_ps": 40, "percent_of_heat": 1.8}, {"branch": 2, "at": "q = (1/17, 0, 0)", "equivalent_wavevectors": 4, "frequency_cm-1": 11, "speed_km_per_s": 2.4, "lifetime_ps": 120, "percent_of_heat": 1.6}, {"branch": 3, "at": "q = (0, 0, 1/9)", "equivalent_wavevectors": 2, "frequency_cm-1": 10, "speed_km_per_s": 2.3, "lifetime_ps": 260, "percent_of_heat": 1.6}, {"branch": 3, "at": "q = (1/17, 1/17, 0)", "equivalent_wavevectors": 4, "frequency_cm-1": 22, "speed_km_per_s": 3.4, "lifetime_ps": 63, "percent_of_heat": 1.6}, {"branch": 3, "at": "q = (1/17, 1/17, 1/9)", "equivalent_wavevectors": 8, "frequency_cm-1": 25, "speed_km_per_s": 3.2, "lifetime_ps": 40, "percent_of_heat": 1.5}, {"branch": 2, "at": "q = (1/17, 1/17, 0)", "equivalent_wavevectors": 4, "frequency_cm-1": 15, "speed_km_per_s": 2.3, "lifetime_ps": 120, "percent_of_heat": 1.3}, {"branch": 1, "at": "q = (1/17, 0, 1/9)", "equivalent_wavevectors": 8, "frequency_cm-1": 10, "speed_km_per_s": 1.5, "lifetime_ps": 130, "percent_of_heat": 1.3}], "heat_capacity_weighted_anharmonic_linewidth_percent_of_frequency": 1.2, "cubic_forces_at_classical_thermal_displacements_percent_of_harmonic": 22, "four_phonon_percent_of_heat_carrying_phonons_scattering": 10, "tunnelling_percent_of_conductivity": 1}, "structure": {"origin_choice": 2, "cell": {"a": 4.389, "c": 8.779}, "sites": [["Cs", "2c", 0.25, 0.25, 0.3537], ["Mn", "2a", 0.75, 0.25, 0], ["As", "2c", 0.25, 0.25, 0.8413]], "relaxed_in": "r²SCAN+rVV10", "starting_structure": "a calculated one from the Materials Project"}, "ground_state": {"method": "r²SCAN+rVV10", "program": "dft", "energy_above_hull_meV_per_atom": 0, "magnetic_order": "antiferromagnetic"}, "notes_on_the_results": {"notes": ["The conductivity would be 14% higher without four-phonon scattering, and 4% lower in the relaxation-time approximation.", "Our own correction for the longest sound waves, which phono3py's mesh samples poorly, gives 7% of the conductivity.", "By the fitted force constants, the lowest optical mode at Γ is 62 cm⁻¹, moving the atoms mostly perpendicular to c, with 95% of its kinetic energy on Cs; and the lowest mode of the waves that double the cell, at Z, is 26 cm⁻¹, moving the atoms mostly perpendicular to c, with 41% of its kinetic energy on Cs, 34% on As and 26% on Mn. Under 40 cm⁻¹ the fit can be off by tens of cm⁻¹, and can hide a weak instability. A mode can be low because its atoms are heavy, so these shares needn't show which atom is held most loosely.", "A separate calculation of its harmonic spectrum, by frozen waves, found no imaginary mode at its own wavevectors.", "The remaining notes are on the crystal's structure and ground state.", "The crystal's relaxation moved far from the starting structure."]}, "run_times": {"this_property": ["Drawing of randomly displaced supercells: 1 s on 4 vCPUs (AMD EPYC).", "r²SCAN+rVV10 single point, 58 runs (spin-polarised): from 12 s (36 atoms, 6 k-points) to 1.8 min (60 atoms, 18 k-points) on 16 vCPUs, summing to 25 min.", "PBEsol+U single point, 2 runs (12 atoms, spin-polarised): 10 s (32 k-points) and 23 s (144 k-points) on 4 vCPUs (AMD EPYC).", "PBEsol+U relaxation (12 atoms, 32 k-points, spin-polarised, 5 steps): 20 s on 4 vCPUs (AMD EPYC).", "PBEsol+U single point with band energies (12 atoms, 144 k-points, bands at 64 k-points, spin-polarised): 17 s on 16 vCPUs (AMD EPYC).", "PBEsol+U single point with band energies, 5 runs (12 atoms, 144 k-points, spin-polarised): from 21 s (bands at 6 k-points) to 23 s (bands at 9 k-points) on 4 vCPUs (AMD EPYC), summing to 1.8 min.", "PBEsol+U DFPT permittivity and Born charges with their ground state (12 atoms, 64 k-points, further k-points of its own for the field's response, spin-polarised): 41 s on 16 vCPUs (AMD EPYC).", "phono3py and FourPhonon, phonon Boltzmann transport with three-phonon scattering and randomly sampled four-phonon processes, after a fit of force constants to given forces (6 atoms, 2,601 three-phonon q-points): 2.9 min on 16 vCPUs (AMD EPYC).", "Together these used 8.0 vCPU-hours."]}}